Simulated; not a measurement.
{"formula": "ZrPtZn11", "space_group": "C2/m", "property": "Bader charges", "method": {"name": "r²SCAN, with Bader's analysis of the density", "program": "our DFT code", "known_error": "In our tests on over 100 crystals, our DFT code's and VASP's mean charges of an element differed by 0.01 e in the median, and by about 0.3 e at most, in perchlorates, where our DFT code's match a calculation with all the electrons."}, "notes": ["Sites are numbered by element in the order of the structure's list, and are given only where an element's atoms differ by 0.05 e or more.", "A Bader charge is not an oxidation state: in a salt it's usually smaller, and in an alloy it also counts how the atoms share the space.", "Our own script averages the atoms' charges, and gives any maximum of the density on a bond between two like atoms of a non-metal or metalloid to those atoms.", "Electrons between the atoms, as in an electride, count as an atom's unless the density has a maximum there.", "The values leave out spin–orbit coupling."], "values": {"mean_charges_e": {"Zr": 1.49, "Pt": -1.3, "Zn": -0.02}, "charges_of_unlike_sites_e": {"Zn1": 0.15, "Zn2": -0.15, "Zn3": -0.05, "Zn4": 0.05}, "mean_basin_volumes_Å3": {"Zr": 16.4, "Pt": 20.5, "Zn": 14.1}}, "structure": {"cell": {"a": 5.083, "b": 12.3, "c": 6.626, "beta": 112.02}, "sites": [["Zr", "2a", 0, 0, 0], ["Pt", "2c", 0, 0, 0.5], ["Zn", "2d", 0, 0.5, 0.5], ["Zn", "4e", 0.25, 0.25, 0], ["Zn", "8j", 0.0989, 0.3937, 0.2092], ["Zn", "8j", 0.1675, 0.1752, 0.3503]], "relaxed_in": "r²SCAN", "starting_structure": "a calculated one from the Alexandria database"}, "ground_state": {"method": "r²SCAN", "program": "our DFT code", "energy_above_hull_meV_per_atom": 23, "magnetic_order": "none"}, "run_times": {"this_property": ["Our DFT code, r²SCAN single point with Bader charges (13 atoms, 450 k-points): 24 s on 16 vCPUs (AMD EPYC)."]}}